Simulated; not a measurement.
{"reaction": "SOCl2 → SCl2 + O", "what": "Loss of O from thionyl chloride as an atom, in the gas", "about": "Each species is calculated as one uncharged molecule in vacuum, in its lowest form found, whatever its form in a real solid, liquid or vapour. Molecules are chosen to fill series, and some have never been made.", "method": {"program": "The DFT code, in Gaussian basis sets, with all electrons and scalar relativity (X2C).", "structures": "Shapes, conformers and spins were searched with the learned potential OrbMol-v2. The lowest few of each spin were then relaxed in PBE0-D3(BJ), which also gave the harmonic vibrations. That used x2c-TZVPPall on C and H, and the energies' basis on other atoms.", "energies": "Single points on those structures, each with a search for lower electronic states, in x2c-TZVPPall (quadruple zeta from K on) with added diffuse functions, and with no counterpoise correction. Open shells are unrestricted, and so is a singlet where that lowers it. Each species has the spin that is lowest in ωB97M-V, which is the main method. ωB97M(2) is a double hybrid.", "CCSD(T)": "On restricted Hartree–Fock orbitals, in x2c-TZVPPall, plus MP2's change on going to x2c-QZVPPall with added diffuse functions. Hf to Hg instead have cc-pwCVTZ-PP and cc-pwCVQZ-PP, with core potentials. The valence is correlated, with any shells just under it, and the rest is frozen. It isn't extrapolated to a complete basis.", "thermal_terms": "An ideal gas at 1 bar, of rigid rotors with PBE0-D3(BJ)'s unscaled harmonic vibrations. The entropy of modes under about 100 cm⁻¹ is damped by Grimme's formula. Only one conformer counts, so entropies and free energies of floppy molecules are rough. All the methods share these terms, and the spin–orbit shift.", "charges_and_bond_orders": "Intrinsic charges and spin populations come from the DFT code's own form of intrinsic atomic orbitals, and bond orders are Wiberg–Mayer indices in similar orbitals.", "spin_orbit_coupling": "Only degenerate radicals' first-order lowering is counted, from their PBE0 orbitals, or for a free atom from the DFT code's built-in PBE atom."}, "check_against_measurements": "This reaction counts as unchecked, as the check had too few cases like it. On 36 measured main-group bond enthalpies (nearly all to H, halogens or alkyls, and none of them to Ga or In), ωB97M-V is off by a mean of 10 kJ/mol (3.1%), and passes the marks that were set beforehand.", "check_of_the_search": "Of 139 random reactions that were searched again, with 2.5 times the effort and other random starts, 0 of 263 species and 2 of 32 saddles came out over 4 kJ/mol lower. The largest fall in a barrier was 41 kJ/mol (13%). The reaction enthalpies moved by a mean of 0.1 kJ/mol (0.04%). That leaves out 1 whose repeat hadn't ended.", "products_less_reactants": {"enthalpy_at_298_K_kJ_per_mol": {"ωB97M-V": 421.1, "PBE0-D3(BJ)": 428.4, "r²SCAN-D4": 457.4, "ωB97M(2)": 424.4, "CCSD(T)": 416.6}, "agreement": "The 5 values agree on its sign. They span 41 kJ/mol, or 10% of ωB97M-V's.", "its_parts_kJ_per_mol": {"ωB97M-V electronic energy": 428.6, "spin–orbit shift": -0.9, "PBE0-D3(BJ) zero-point energy": -10.9, "heating to 298 K": 4.4}, "PBE0-D3(BJ)_entropy_at_298_K_J_per_mol_K": 135, "ωB97M-V_Gibbs_energy_at_1_bar_kJ_per_mol": {"298 K": 381, "500 K": 353, "700 K": 326}, "D3(BJ)_dispersion's_part_of_PBE0's_value_kJ_per_mol": 3.3}, "the_broken_bond_in_PBE0-D3(BJ)": {"ligand": "O", "distances_Å": {"S–O": 1.435}, "bond_order": 1.39, "relaxed_force_constant_N_per_m": 1048, "ligand's_intrinsic_charge_e": -0.76, "ligand's_Bader_charge_e": -1.23, "electronic_energy_to_part_the_unrelaxed_fragments_kJ_per_mol": 444, "their_relaxation_afterwards_kJ_per_mol": {"the rest": -10, "the ligand": 0}}, "ceilings_on_the_rate": {"method": "A rough ceiling, as no path was searched: the equilibrium constant, times the rate at which the two products would rejoin if every collision of hard spheres 5 Å across did so, and at most kT/h. A barrier to rejoining, a change of spin or the need to line up makes the real rate lower, perhaps by powers of ten. It's the forward rate alone, in the high-pressure limit, so a small molecule at a reactor's pressure can be far slower, and a surface far faster. The rates aren't checked against measurements, and an error of 10 kJ/mol changes one 8-fold at 300 °C. The methods share their entropies, whose error can be tenfold too, and isn't in the spread.", "200 °C": {"log10_of_the_rate_per_s": {"ωB97M-V": -29.4, "PBE0-D3(BJ)": -30.2, "r²SCAN-D4": -33.4, "ωB97M(2)": -29.7, "CCSD(T)": -28.9}, "spread_across_methods_in_powers_of_ten": 4.5, "in_ωB97M-V": {"set_by": "the products' parting", "ΔH_kJ_per_mol": 422, "log10_of_the_prefactor_of_exp(−ΔH/RT)_per_s": 17.2}}, "300 °C": {"log10_of_the_rate_per_s": {"ωB97M-V": -21.3, "PBE0-D3(BJ)": -22.0, "r²SCAN-D4": -24.6, "ωB97M(2)": -21.6, "CCSD(T)": -20.9}, "spread_across_methods_in_powers_of_ten": 3.7, "in_ωB97M-V": {"set_by": "the products' parting", "ΔH_kJ_per_mol": 422, "log10_of_the_prefactor_of_exp(−ΔH/RT)_per_s": 17.2}}, "400 °C": {"log10_of_the_rate_per_s": {"ωB97M-V": -15.6, "PBE0-D3(BJ)": -16.2, "r²SCAN-D4": -18.4, "ωB97M(2)": -15.9, "CCSD(T)": -15.3}, "spread_across_methods_in_powers_of_ten": 3.2, "in_ωB97M-V": {"set_by": "the products' parting", "ΔH_kJ_per_mol": 422, "log10_of_the_prefactor_of_exp(−ΔH/RT)_per_s": 17.1}}}, "species": [{"species": "SOCl2", "name": "thionyl chloride", "formula": "Cl2OS", "spin": "singlet", "starts_relaxed": {"by the learned potential": 16, "by DFT, until clearly higher": 3}, "in_PBE0-D3(BJ)": {"bonds_to_the_centre": [{"ligand": "O", "count": 1, "distances_Å": {"S–O": 1.435}, "bond_order": 1.39, "relaxed_force_constant_N_per_m": 1048, "ligand's_intrinsic_charge_e": -0.76}, {"ligand": "Cl", "count": 2, "distances_Å": {"S–Cl": 2.072}, "bond_order": 0.77, "relaxed_force_constant_N_per_m": 196, "ligand's_intrinsic_charge_e": -0.24}], "angles_degrees": {"Cl–S–Cl": [98], "Cl–S–O": [108]}, "centre's_charge_e": {"intrinsic": 1.25, "Bader": 1.77}, "dipole_moment_D": 1.38, "highest_filled_level_eV": -8.88, "orbital_gap_eV": 6.27, "zero_point_energy_kJ_per_mol": 18.6, "entropy_at_298_K_J_per_mol_K": 307, "strongest_harmonic_infrared_bands_[cm⁻¹,km/mol]": [[289, 4], [353, 7], [470, 187], [511, 70], [1292, 169]], "atoms_Å": "S 0.000 0.000 0.000; O -0.845 0.770 0.867; Cl 0.050 0.951 -1.840; Cl 1.965 0.359 0.552"}}, {"species": "SCl2", "name": "sulfur dichloride", "formula": "Cl2S", "spin": "singlet", "starts_relaxed": {"by the learned potential": 8, "by DFT, until clearly higher": 3}, "in_PBE0-D3(BJ)": {"bonds_to_the_centre": [{"ligand": "Cl", "count": 2, "distances_Å": {"S–Cl": 2.009}, "bond_order": 0.98, "relaxed_force_constant_N_per_m": 284, "ligand's_intrinsic_charge_e": -0.13}], "angles_degrees": {"Cl–S–Cl": [104]}, "centre's_charge_e": {"intrinsic": 0.25, "Bader": 0.46}, "dipole_moment_D": 0.33, "highest_filled_level_eV": -7.15, "orbital_gap_eV": 4.76, "zero_point_energy_kJ_per_mol": 7.7, "entropy_at_298_K_J_per_mol_K": 281, "strongest_harmonic_infrared_bands_[cm⁻¹,km/mol]": [[536, 82]], "atoms_Å": "S 0.000 0.000 0.000; Cl -0.232 0.345 1.966; Cl 1.544 -1.283 -0.079"}}, {"species": "O", "name": "oxygen atom", "formula": "O", "smiles": "[O]", "spin": "triplet", "⟨S²⟩_in_ωB97M-V": 2.004}], "run_times": ["search over shapes, conformers and spins, with the learned potential OrbMol-v2, 2 runs (3 to 4 atoms): 14 to 21 s each on 4 vCPUs (AMD EPYC).", "PBE0-D3(BJ) relaxations and vibrations, in the DFT code, 3 runs (1 to 4 atoms): 5 to 69 s each on 4 vCPUs (AMD EPYC, Intel Xeon).", "single points in four functionals, with PBE0's charges and bond orders, in the DFT code, 3 runs (1 to 4 atoms): 4 to 33 s each on 4 vCPUs (AMD EPYC).", "CCSD(T) in a triple-zeta basis, and MP2 in a quadruple-zeta one, in the DFT code (4 atoms): 10 s on 8 vCPUs (AMD EPYC).", "CCSD(T) in a triple-zeta basis, and MP2 in a quadruple-zeta one, in the DFT code, 2 runs (1 to 3 atoms): 4 to 9 s each on 4 vCPUs (AMD EPYC).", "PBE0-D3(BJ) single points of the two unrelaxed fragments, in the DFT code (3 atoms): 10 s on 4 vCPUs (AMD EPYC)."]}